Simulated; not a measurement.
{"title": "A matched pair for the selective deposition of Mo: Mo(PhEt)₂, with butanal as the inhibitor, on Mo(110) and on Si₃N₄", "precursor": "Mo(PhEt)₂ [bis(ethylbenzene)molybdenum]", "inhibitor": "butanal", "co-reactant": "H₂ [hydrogen]", "series": ["Selective deposition: each precursor, after butanal, on two surfaces. The first is bare Mo(110), and the second is amorphous Si₃N₄ with 4.3 NH₂ and 4.3 NH per nm²", "Selective deposition: Mo(PhEt)₂ [bis(ethylbenzene)molybdenum], after each inhibitor, on two surfaces. The first is bare Mo(110), and the second is amorphous Si₃N₄ with 4.3 NH₂ and 4.3 NH per nm²"], "method": "Plane-wave PAW DFT, on periodic slabs. Learned potentials quenched any glass and proposed the poses and paths, and r²SCAN+rVV10 refined the lowest, so it gives the structures, bond lengths and charges. The other functionals' energies are single points on those structures, with hybrids only where the slab has a gap. A lower pose or path may exist, and only a few sorts of first reaction were searched. On a layer those were up to three sorts at what is left of the surface, and one attack on the inhibitor.", "known_errors": "Such calculations failed our test of whether they predict a measured selectivity. A kinetic rule, which we fixed beforehand, turned their energies into a call of growth on one surface, on the other, or with no selectivity. It was right for 22 of 50 published cases (44%), where always saying “no selectivity” is right for 25. Of the 25 selective cases it got 6 and had 3 backwards, and it called 9 of the other 25 selective. Where all the functionals agreed it was right for 19 of 38. On 24 further cases it got 11, as does that same guess. This tests the slabs, the energies and that rule together, and says nothing of any one energy's accuracy. The simpler comparisons of rates that are given here weren't tested themselves, and neither they nor the methods' agreement should be read as a forecast of whether or where a film grows. Each surface is one small, ideal patch, which is taken to stay as it is. A rate is that of the most reactive site that was found, however scarce, so a face with few such sites can seem as reactive as one with many. Steps, grain boundaries, dirt, later reactions, the precursor's decomposition in the gas and the growth of nuclei are left out, so a ratio of first steps' rates isn't a film's selectivity. This method's transition states missed our check against measurements: r²SCAN+rVV10 put 18 of 19, mostly of small molecules on silicon and metals, lower against the gas than experiments do, and was off by 0.38 eV on average (76% of their mean size, or 3.7 decades in a rate at 250 °C), and rev-vdW-DF2 by 0.30 eV (59%). A second check judged r²SCAN+rVV10's mean errors by pass marks that we fixed beforehand. Its measurements are mostly of small molecules, and its desorptions mostly of weakly bound ones, near 200 K. The 55 free-energy barriers to desorption from metals were 22% off, mostly too high, which passes, but is no better than guessing one value for all (rev-vdW-DF2 was 30% off, mostly too low, and misses). Without Au and Ag r²SCAN+rVV10's error is 32%, which would miss. The 31 on bare oxides and graphite were 18% off, which passes (rev-vdW-DF2 was 29% off, and misses). The 20 prefactors of desorption were 1.5 decades off, mostly too high, which only just passes, but is no better than guessing one value for all. The 16 free-energy barriers to a first reaction on metals were 26% off, mostly too low, which misses (rev-vdW-DF2 was 26% off, mostly too low, and misses). The 14 free-energy barriers to a layer's decomposition on metals were 51% off, mostly too high, which misses, and is no better than guessing one value for all (rev-vdW-DF2 was 50% off, and misses). The worst was four times too high, in a perfect layer that left its fragments no free site, and 3 more layers gave no value. The 10 chances that a precursor reacts at a collision were 4.2 decades off, too high in 8, which misses, and is no better than guessing one value for all (rev-vdW-DF2 was 4.0 decades off, too high in 8, and misses). About half of those references are our estimates from the dose that saturates a face, whereas the calculation is for its best site. The 12 chances that H₂ or CH₄ reacts at a collision with a metal were 1.6 decades off, too high in 12, which passes (rev-vdW-DF2 was 1.0 decades off, too high in 10, and passes). The 43 full layers' densities were 27% off, which misses. On metals the outcome was right for 42 of 43 molecules that react on heating, and 18 of 27 that leave whole, which misses. Another 5 of its slowest cases hadn't ended. No rate was checked for a precursor of Mo, Ru or Hf, on a native oxide, or for any precursor on a layer. The Si₃N₄ slab isn't in its lowest form. The values here count from the slab as it was prepared, unless they say otherwise.", "definitions": "Energies are electronic ones, in eV, with no zero-point term. A binding energy, a top and a reaction energy count from the surface and the molecule apart, and are negative where they lie lower. A reaction's top is its highest saddle, or what stands in for one, and its products may lie higher still. Its barrier is that top above the whole molecule's bound state, as it's given. No barrier was searched between that state and the gas or a path's start, so the desorption barrier is taken as the binding's size. A reaction's values are those of the site where its path was followed, and its product may lie lower at another. A table of the fastest reaction's rates takes each method's own fastest at each temperature. But on a layer each reaction's way in from the gas was followed too, and gives the top where it's the harder step. A layer's loss counts from the intact layer, with any co-reactant apart. It's that of one of the better-held molecules, so a weaker one may go sooner, and the last ones later. A method that has no value for it is given r²SCAN+rVV10's in the fates. Those and the uptakes are a freshly dosed layer's, before any co-reactant. A star marks what is bound to the surface, and ·H a molecule or ligand that has taken up a hydrogen.", "rates": {"about": "Rates are by transition-state theory, from each named method's energies on r²SCAN+rVV10's structures, with a value for each temperature. The spread is the range of the methods' logarithms. rev-vdW-DF2 and optB88-vdW are close kin, so their agreement shows little. Gases are ideal, with their translation, rigid rotation, symmetry number and spin. Calculated vibrations are r²SCAN+rVV10's harmonic ones, of the whole molecule and of the surface's light atoms that it engages. A small imaginary one counts as real, and any under 50 cm⁻¹ is raised to that. Estimated vibrations come from a rule of ours, which turns a gas's rigid motions into soft vibrations and is fitted to calculated ones, so their prefactors are only typical ones. On 919 calculated states, most of them outside that fit, it misses the free energy's thermal part by 12% on average (about 13-fold in a rate at 280 °C), and by far more with bulky ligands, so it's shifted to match a like calculated state where there is one. For a bulky precursor that is bonded or reacting on an insulator's layer, that shift instead comes from fits of ours to how tightly its structure is held, made on about 4,000 calculated states. With each face left out in turn, they miss those states' thermal part by 5% on average (about threefold in a rate at 250 °C). They're less sure in the most crowded states, and at a top that is no saddle. On a conductor's layer the same fits are used, and are less sure, since they were made on insulators. They're corrected there by half of their mean miss on the clean face, for that precursor or else for others. Every site is taken to cover 0.2 nm², to match the calculated one, to ignore its neighbours and to trap each molecule that strikes it while it's empty. Desorption follows from that by detailed balance. “At once” marks a constant over kT/h, about 10¹³ s⁻¹, where this theory fails and no spread is given. A reaction's rate is how fast an unreacted site is converted for good, if that were its only reaction. A product can fall back until its by-product leaves, or until a further step uses it up, which is assumed to take a second. Only the time that a site spends unreacted is counted, so a rate can exceed that step's. A layer's group that leaves as a molecule counts as lost only once it's in the gas. An H atom that splits off an arriving molecule on a metal is assumed not to return. The rate includes the wait for a molecule, so it can't exceed the collisions, and methods that all reach that limit may still differ on the barrier. Tunnelling, other conformers and a weakly bound molecule's free gliding are left out, so the spread isn't the whole error. These are single steps on an ideal face, and not rates of growth.", "celsius": [150, 250, 350], "pressures_Pa": {"precursor": 10, "inhibitor": 100, "co-reactant": 100}}, "surfaces": {"Mo(110)": {"is": "bare Mo(110)", "work_function_eV": {"r²SCAN+rVV10": 4.74}}, "Si₃N₄": {"is": "amorphous Si₃N₄ with 4.3 NH₂ and 4.3 NH per nm²", "note": "This is one patch of 1.2 nm² of one glass, whose sites differ from each other and from other patches'. Its top has tetrahedra that share an edge, which may be unusually reactive.", "slab's_band_edges_from_the_vacuum_eV": {"r²SCAN+rVV10": {"highest_filled": -4.53, "lowest_empty": -0.76}, "HSE06-D3(BJ)": {"highest_filled": -5.15, "lowest_empty": -0.75}}}}, "inhibitor_on_the_clean_surfaces": {"Mo(110)": {"cell": "1.12 nm², 64 atoms before the gas, 3×3 k-points and 540 eV", "whole_molecule": {"held_by": "2 bonds between its O and the face's Mo and 4 bonds between its C and the face's Mo", "shortest_distances_Å": {"its O to the face's Mo": 2.08, "its C to the face's Mo": 2.26}, "its_most_stretched_bond": "C–O, by 18%", "bader_charge_of_the_bound_molecule_e": -1.02, "binding_energy_eV": {"rev-vdW-DF2": -2.31, "optB88-vdW": -2.25}, "vibrations": "calculated", "desorption": {"log10_prefactor_per_second_at_250_C": 18.7, "log10_rate_constant_per_second": {"r²SCAN+rVV10": [-12.1, -6.2, -2.2], "rev-vdW-DF2": [-8.6, -3.4, 0.1], "optB88-vdW": [-8.0, -2.9, 0.6], "spread": [4.1, 3.3, 2.8]}}}, "fastest_reaction_by_r²SCAN+rVV10_at_250_C": {"equation": "butanal → C₄H₇O* + H*, by C–H scission", "doubts": ["Some of these results are doubtful; see the notes after them."], "sort": "scission of one of its C–H bonds", "lengths_at_its_top_Å": {"C–H, parting": 1.58}, "bader_charge_of_the_gas's_atoms_at_its_end_e": -1.55, "vibrations": "calculated", "log10_prefactor_per_second_at_250_C": 13.1, "notes_on_the_results": {"doubts": ["By r²SCAN+rVV10 at 250 °C its H could return within a second, so its rate holds only if that H is carried off."]}}}, "Si₃N₄": {"cell": "1.16 nm², 105 atoms before the gas, 1×1 k-points and 540 eV", "whole_molecule": {"held_by": "1 hydrogen bond between its O and the face's H", "shortest_distances_Å": {"its O to the face's H": 2.05}, "bader_charge_of_the_bound_molecule_e": -0.04, "binding_energy_eV": {"r²SCAN+rVV10": -0.71, "rev-vdW-DF2": -0.63, "optB88-vdW": -0.8, "HSE06-D3(BJ)": -0.74, "ωB97M-V": -0.75, "spread": "0.17 eV (24%)"}, "vibrations": "calculated", "desorption": {"log10_prefactor_per_second_at_250_C": 17.0, "log10_rate_constant_per_second": {"r²SCAN+rVV10": [9.8, 11.2, 12.1], "rev-vdW-DF2": [10.9, 12.0, 12.8], "optB88-vdW": [8.8, 10.4, 11.4], "HSE06-D3(BJ)": [9.5, 11.0], "ωB97M-V": [9.4, 10.9, 11.8]}}}, "fastest_reaction_by_r²SCAN+rVV10_at_250_C": {"equation": "butanal → C₄H₈O*, with new covalent bonds", "sort": "a reaction in which the face's Si–N bond parts", "lengths_at_its_top_Å": {"Si–N, parting": 1.89, "O–Si, forming": 2.53, "C–N, forming": 1.55}, "bader_charge_of_the_gas's_atoms_at_its_end_e": -0.49, "vibrations": "calculated", "log10_prefactor_per_second_at_250_C": 11.2}, "other_reactions": [{"equation": "N–H* + butanal → N–(butanal·H)* (one of its paths)", "doubts": ["Some of these results are doubtful; see the notes after them."], "notes_on_the_results": {"doubts": ["At 250 °C its product mostly falls back.", "A neighbouring proton served, and at the path's end its group hasn't got the reacting group's own in return.", "Its reaction energy is that of a lower form of the product, to which no way was calculated."]}}, {"equation": "N–H* + butanal → N–(butanal·H)* (one of its paths)", "doubts": ["Some of these results are doubtful; see the notes after them."], "notes_on_the_results": {"doubts": ["Its reaction energy is that of a lower form of the product, to which no way was calculated."]}}, {"equation": "NH₂* + butanal → N=C₄H₈* + H₂O"}]}}, "inhibitor_layers": {"Mo(110)": {"form": "a layer of C₄H₇O from butanal, held by O–Mo and C–Mo bonds (butanal → C₄H₇O* + ½ H₂)", "molecules_in_the_cell": 9, "molecules_per_nm2": 5.9, "height_Å": 5.9, "bonds_to_the_face": {"C–Mo": {"for_each_molecule": 2.0, "mean_Å": 2.39}, "O–Mo": {"for_each_molecule": 2.4, "mean_Å": 2.19}}, "share_of_the_face_hidden_from_above": 1.0, "widest_opening_from_above_Å": 0.3, "widest_opening_with_one_missing_Å": 0.4, "energy_of_adding_the_first_eV": {"r²SCAN+rVV10": -2.38, "rev-vdW-DF2": -2.19, "optB88-vdW": -2.13, "spread": "0.25 eV (11%)"}, "loss_by_H₂": {"equation": "C₄H₇O* + H₂ → butanal + H*", "doubts": ["Some of these results are doubtful; see the notes after them."], "reaction_energy_with_the_by_product_in_the_gas_eV": {"r²SCAN+rVV10": 0.95, "rev-vdW-DF2": 0.86, "optB88-vdW": 1.01, "spread": "0.15 eV (16%)"}, "vibrations": "calculated", "log10_rate_per_molecule_per_second": {"r²SCAN+rVV10": [-5.8, -3.7, -2.4], "rev-vdW-DF2": [-6.8, -4.6, -3.1], "optB88-vdW": [-5.5, -3.6, -2.2], "spread": [1.3, 1.0, 0.9]}, "notes_on_the_results": {"doubts": ["Its saddle is very loose, or another motion's.", "This is of H₂'s binding. No bound state of the whole molecule was found.", "The layer is crowded, in that its weakest molecule gains 1.8 eV less than a lone one in r²SCAN+rVV10. Any one molecule's loss can relieve that, so a fast loss may only thin the layer."]}}}, "Si₃N₄": {"doubts": ["Some of these results are doubtful; see the notes after them."], "height_Å": 5.4, "bonds_to_the_face": {"C–N": {"mean_Å": 1.43}, "O–Si": {"mean_Å": 1.67}}, "face's_protons_left_in_the_cell": {"N–H": 15}, "energy_of_adding_the_first_eV": {"r²SCAN+rVV10": -1.64, "rev-vdW-DF2": -1.47, "optB88-vdW": -1.55, "HSE06-D3(BJ)": -1.67, "ωB97M-V": -1.63, "spread": "0.20 eV (12%)"}, "notes_on_the_results": {"doubts": ["By r²SCAN+rVV10 this form wouldn't be taken up in 100 s at 100 Pa and then stay for a second, between 100 and 300 °C, so the layer may not form.", "The layer that we call full hides 18% of the face, not counting the face's own groups, and has an opening 9.6 Å wide. One more molecule can be added, and only our criterion on its energy stops the layer there."]}}}, "precursor_on_a_full_layer": {"Mo(110)": {"cell": "1.54 nm², with 196 atoms in the slab and its layer, 2×2 k-points and a cutoff of 540 eV", "whole_molecule": {"held_by": "no bond or hydrogen bond, going by distances", "shortest_distances_Å": {"its H to an inhibitor's H": 2.16}, "height_of_its_Mo_above_the_undisturbed_layer's_highest_heavy_atom_Å": 3.0, "bader_charge_of_the_bound_molecule_e": 0.06, "binding_energy_eV": {"r²SCAN+rVV10": -0.67, "rev-vdW-DF2": -0.57, "optB88-vdW": -0.87, "spread": "0.30 eV (45%)"}, "vibrations": "estimated", "desorption": {"log10_rate_constant_per_second": {"r²SCAN+rVV10": [11.8, "at once", "at once"], "rev-vdW-DF2": [12.9, "at once", "at once"], "optB88-vdW": [9.4, 11.2, 12.3], "spread": [3.5, null, null]}}}, "fastest_reaction_by_r²SCAN+rVV10_at_250_C": {"equation": "Mo(PhEt)₂ → C₁₆H₁₉Mo* + H*, by C–H scission", "doubts": ["Some of these results are doubtful; see the notes after them."], "sort": "scission of one of its C–H bonds", "lengths_at_its_top_Å": {"C–H, parting": 1.83}, "reaction_energy_eV": {"r²SCAN+rVV10": 1.6, "rev-vdW-DF2": 2.06, "optB88-vdW": 1.73, "spread": "0.46 eV (29%)"}, "vibrations": "estimated", "log10_prefactor_per_second_at_250_C": 11.5, "notes_on_the_results": {"doubts": ["By r²SCAN+rVV10 at 250 °C its H could return within a second, so its rate holds only if that H is carried off.", "Its saddle wasn't followed down to the reactants and the products."]}}}, "Si₃N₄": {"note": "These take the layer as given, though r²SCAN+rVV10 doesn't show it to stay at 150 or 250 or 350 °C.", "cell": "1.16 nm², with 118 atoms in the slab and its layer, 1×1 k-points and a cutoff of 540 eV", "doubts": ["Some of these results are doubtful; see the notes after them."], "not_searched": ["The clean face's reaction N–H* + Mo(PhEt)₂ → N–Mo(PhEt)(PhEt·H)* wasn't searched here."], "whole_molecule": {"held_by": "no bond or hydrogen bond, going by distances", "shortest_distances_Å": {"its C to the face's H": 2.28}, "height_of_its_Mo_above_the_undisturbed_layer's_highest_heavy_atom_Å": -1.4, "bader_charge_of_the_bound_molecule_e": 0.0, "binding_energy_eV": {"r²SCAN+rVV10": -1.11, "rev-vdW-DF2": -0.94, "optB88-vdW": -1.38, "HSE06-D3(BJ)": -1.27, "ωB97M-V": -1.31, "spread": "0.44 eV (40%)"}, "vibrations": "estimated", "desorption": {"log10_prefactor_per_second_at_250_C": 18.4, "log10_rate_constant_per_second": {"r²SCAN+rVV10": [6.5, 8.8, 10.3], "rev-vdW-DF2": [8.6, 11.7], "optB88-vdW": [3.4, 6.3, 8.2], "HSE06-D3(BJ)": [4.7, 7.3, 9.1], "ωB97M-V": [4.2, 6.9, 8.8]}}}, "notes_on_the_results": {"doubts": ["The bound precursor comes within 2.2 Å of its periodic image, so its energy includes that contact."]}}}, "precursor_on_a_layer_with_one_molecule_missing": {"Mo(110)": {"cell": "1.54 nm², with 184 atoms in the slab and its layer, 2×2 k-points and a cutoff of 540 eV", "whole_molecule": {"held_by": "no bond or hydrogen bond, going by distances", "shortest_distances_Å": {"its H to an inhibitor's H": 2.25}, "bader_charge_of_the_bound_molecule_e": 0.07, "binding_energy_eV": {"r²SCAN+rVV10": -0.68, "rev-vdW-DF2": -0.55, "optB88-vdW": -0.88, "spread": "0.33 eV (49%)"}, "vibrations": "estimated", "desorption": {"log10_prefactor_per_second_at_250_C": 18.4, "log10_rate_constant_per_second": {"r²SCAN+rVV10": [11.6, 13.0, "at once"], "rev-vdW-DF2": ["at once", "at once", "at once"], "optB88-vdW": [9.3, 11.1, 12.3]}}}, "fastest_reaction_by_r²SCAN+rVV10_at_250_C": {"equation": "Mo(PhEt)₂ → C₁₆H₁₉Mo* + H*, by C–H scission", "doubts": ["Some of these results are doubtful; see the notes after them."], "sort": "scission of one of its C–H bonds", "lengths_at_its_top_Å": {"C–H, parting": 1.71}, "reaction_energy_eV": {"r²SCAN+rVV10": 0.23, "rev-vdW-DF2": 0.58, "optB88-vdW": 0.32, "spread": "0.35 eV (152%)"}, "vibrations": "estimated", "log10_prefactor_per_second_at_250_C": 11.4, "notes_on_the_results": {"doubts": ["By r²SCAN+rVV10 at 250 °C its H could return within a second, so its rate holds only if that H is carried off."]}}}, "Si₃N₄": "The cell holds one molecule, so this is the clean surface."}}